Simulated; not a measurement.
{"formula": "K4Np3S8", "space_group": "R-3m", "property": "refractive index and optical absorption", "method": {"name": "r²SCAN+rVV10 by independent particles, moved to HSE06's gap, without excitons, local fields, phonons or spin–orbit coupling", "program": "dft", "known_error": "We have no test on magnets, and in our tests on 54 other crystals with direct gaps over 1.2 eV, it missed the refractive index measured below the gap by 3% on average."}, "notes": ["Spin–orbit coupling, which is left out, splits a partly filled f shell, and may change the gap and this spectrum markedly.", "The onsets share the error of HSE06's gap. We have no test on such magnets, and in our tests on four magnetic dioxides of actinides HSE06 missed the measured gap by 0.3 eV on average.", "The remaining notes are on the crystal's structure and ground state.", "A partly filled 5f shell has several states in r²SCAN, and a calculation can end in one that is up to 0.1 eV per atom above the lowest, with another gap and another ranking of the magnetic orders.", "The ground state's moments on neptunium are the spins alone, without the orbital moments that spin–orbit coupling brings. The real moments on neptunium, and their order, may be quite different, or they may vanish.", "r²SCAN puts the filled 5f levels of neptunium too high and the empty ones too low, so the real gap may be much wider than r²SCAN's.", "r²SCAN+rVV10 can choose the wrong magnetic order, or give one to a crystal that really has none."], "caution": "Some of these results are doubtful; see the notes after them.", "structure": {"cell": {"a": 8.235, "c": 23.112}, "sites": [["K", "3a", 0, 0, 0], ["K", "3b", 0, 0, 0.5], ["K", "6c", 0, 0, 0.3574], ["Np", "9d", 0.5, 0, 0.5], ["S", "6c", 0, 0, 0.2271], ["S", "18h", 0.1497, 0.8503, 0.1031]], "relaxed_in": "r²SCAN+rVV10", "starting_structure": "a calculated one from the Alexandria database"}, "values": {"refractive_index_at_long_wavelengths": 2.11, "electronic_permittivity": 4.43, "refractive_index_at_589_nm": 2.23, "refractive_index_at_589_nm_by_polarisation": {"across c": 2.31, "along c": 2.06}, "birefringence_at_long_wavelengths": 0.184, "birefringence_at_589_nm": 0.265, "abbe_number": null, "onset_of_direct_absorption_at_1_per_μm_eV": 2.6, "onset_above_band_gap_eV": 0.08, "onset_of_direct_absorption_at_10_per_μm_eV": 3.58, "direct_absorption_at_589_nm_per_μm": 0, "efficiency_of_an_ideal_solar_cell_0.5_μm_thick_by_direct_absorption_percent": 10.3}, "ground_state": {"method": "r²SCAN+rVV10", "program": "dft", "energy_above_hull_meV_per_atom": 85, "magnetic_order": "antiferromagnetic"}, "notes_on_the_results": {"notes": ["Every transition is moved up by 1.34 eV, which makes the least direct gap 2.52 eV, as in HSE06. That is also its band gap.", "The transition across r²SCAN+rVV10's least direct gap is weak: its Kane energy 2|p|²/m is 0.01 eV, as a mean over polarisations (0.02 across c and 0.00 along c). That is summed over the 2 transitions within about 0.03 eV of the lowest. The first transition at that point whose mean Kane energy is 1 eV or more lies 2.66 eV higher.", "Some polarisation reaches 1 per μm at 2.59 eV, and at 2.89 eV all of them do, a spread of 0.30 eV. By axis, it is first reached at 2.59 eV across c and 2.88 eV along c.", "Up to 10 eV, the mean ε₂, smoothed by 0.1 eV, has peaks of 5.0 at 5.7 eV and 4.7 at 6.7 eV.", "The mean index rises by 0.1808 from 656 to 486 nm, for an Abbe number of 6.8, which doesn't count, since the crystal absorbs at or near those wavelengths.", "Sunlight (AM1.5G) offers 5.9 mA/cm² above the band gap of 2.52 eV, of which a film 500 nm thick on a mirror, with no reflection at its front, absorbs 5.0. With only the radiative loss of a perfect absorber with that gap, a film's efficiency would be 10.3%. That is as uncertain as the absorption near the edge.", "The shift exceeds the gap that it corrects, so the strength of the absorption near the edge is uncertain. Where that absorption is strong, the index is uncertain too, even at long wavelengths. In a magnet one shift for all transitions is crude, and those within an ion's own shell, which colour many such crystals, are missing. With Np, spin–orbit coupling could lower the edge by anything from almost nothing to about 1.2 eV, and no value from this spectrum is corrected for that. If p, d or f levels of Np form a band edge, spin–orbit coupling mixes them, which can brighten a weak or forbidden transition, though not one that parity forbids, and can shrink the spread between polarisations. r²SCAN+rVV10 misplaces the f levels of Np, so the transitions from or to them are unreliable.", "The order of its spins splits polarisations that the given structure makes alike, so the spread of the onsets is unsure, and the birefringence may owe something to that order."]}, "run_times": {"this_property": ["HSE06 single point with band energies, 2 runs (30 atoms, 8 k-points, bands at 4 k-points, spin-polarised): 27 to 38 min each on 32 vCPUs (Intel Xeon).", "PBEsol+U single point, 2 runs (30 atoms, 4 k-points, spin-polarised): 65 s to 5.3 min each on 4 vCPUs (Intel Xeon).", "PBEsol+U search for the lowest filling of the orbitals (30 atoms, 4 k-points, spin-polarised, light settings): 17 min on 4 vCPUs (Intel Xeon).", "r²SCAN+rVV10 single point with independent-particle optics, with its SCF unconverged, 3 runs (30 atoms, 54 k-points, spin-polarised): from 18 min (1 k-point for the optics, 119 empty bands) to 59 min (230 empty bands) on 16 vCPUs (Intel Xeon), summing to 1.8 h.", "r²SCAN+rVV10 single point with independent-particle optics, 2 runs (30 atoms, 54 k-points, spin-polarised): 18 min (1 k-point for the optics, 119 empty bands) and 2.1 h (230 empty bands, k·p interpolation between the k-points) on 32 vCPUs (Intel Xeon).", "Together these used 142 vCPU-hours."]}}